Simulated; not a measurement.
{"formula": "AgMgAlF6", "space_group": "P-31c", "property": "Seebeck coefficient against doping and temperature", "of": {"carriers": "holes"}, "method": {"name": "Boltzmann equation at a constant relaxation time, on HSE06's bands with spin–orbit coupling, as our own script fitted them to its levels and r²SCAN's", "program": "The DFT code and BoltzTraP2 26.3.1", "known_error": "In our only tests with gaps over 1 eV in r²SCAN, on three oxides and TiCoSb, whose gaps reach 2.2 eV, it fell short of all 14 measured coefficients, typically by a third. Our checks add no k-points between the lines that a note describes, so a value can occasionally be off by several times what they show, above all where many bands cross near an edge, as in a supercell."}, "notes": ["Each mass is that of one parabolic band with as many holes and the same conductivity or Seebeck coefficient.", "The values without an axis are for grains of all orientations side by side.", "While one sign of carrier conducts, the coefficient depends on how the relaxation time changes with energy, and not on its length. The second set of values has scattering in proportion to the density of states, which in doped crystals missed measurements by more, nearly always falling short, and sometimes had the wrong sign.", "Doping only moves the Fermi level in the static crystal's bands, which is crude at 10²¹ per cm³. Phonon drag and polarons are left out, and whether the crystal can be so doped or so heated isn't calculated.", "The remaining notes are on the crystal's structure and ground state.", "r²SCAN puts Cu's and Ag's filled d levels too high, so such a compound's gap is typically 1 to 2 eV too narrow, and can close."], "caution": "Some of these results are doubtful; see the notes after them.", "values": {"net_doping_per_cm3": [1e+18, 1e+19, 1e+20, 1e+21], "seebeck_coefficient_microvolt_per_K": {"300 K": [824, 626, 427, 227], "600 K": [862, 663, 465, 265], "900 K": [878, 680, 481, 281]}, "seebeck_coefficient_with_scattering_by_density_of_states_microvolt_per_K": {"300 K": [803, 604, 406, 210], "600 K": [853, 654, 456, 257], "900 K": [873, 674, 476, 276]}, "seebeck_coefficient_by_axis_microvolt_per_K": {"a": {"300 K": [821, 623, 424, 224], "600 K": [858, 660, 461, 261], "900 K": [875, 677, 478, 278]}, "c": {"300 K": [828, 629, 431, null], "600 K": [null, null, null, null], "900 K": [null, null, null, null]}}, "conductivity_over_relaxation_time_1e18_per_ohm_m_s": {"300 K": [0.0044, 0.044, 0.44, 4.2], "600 K": [null, null, null, null], "900 K": [null, null, null, null]}, "conductivity_over_relaxation_time_by_axis_1e18_per_ohm_m_s": {"a": {"300 K": [0.0034, 0.034, 0.34, 3.2], "600 K": [0.002, 0.02, 0.2, 1.9], "900 K": [0.0014, 0.014, 0.14, 1.3]}, "c": {"300 K": [0.0065, 0.065, 0.64, null], "600 K": [null, null, null, null], "900 K": [null, null, null, null]}}, "fermi_level_below_the_valence_band_top_eV": {"300 K": [-0.19, -0.14, -0.08, -0.01], "600 K": [-0.44, -0.32, -0.2, -0.08], "900 K": [-0.7, -0.52, -0.34, -0.16]}, "conductivity_mass_in_electron_masses": {"300 K": [6.4, 6.4, 6.4, 6.7], "600 K": [null, null, null, null], "900 K": [null, null, null, null]}, "seebeck_mass_in_electron_masses": {"300 K": [13, 13, 13, 12], "600 K": [8.7, 8.7, 8.6, 8.3], "900 K": [6.5, 6.5, 6.5, 6.3]}, "highest_power_factor_over_relaxation_time_1e10_W_per_m_K2_s": {"300 K": 22, "600 K": null, "900 K": null}, "doping_at_that_power_factor_per_cm3": {"300 K": 1e+21, "600 K": null, "900 K": null}, "seebeck_coefficient_at_that_power_factor_microvolt_per_K": {"300 K": 227, "600 K": null, "900 K": null}, "gap_of_these_bands_eV": 5.04}, "structure": {"cell": {"a": 5.102, "c": 10.316}, "sites": [["Ag", "2b", 0, 0, 0], ["Mg", "2c", "1/3", "2/3", 0.25], ["Al", "2d", "2/3", "1/3", 0.25], ["F", "12i", 0.0253, 0.3874, 0.6517]], "relaxed_in": "r²SCAN", "starting_structure": "a calculated one from the Alexandria database"}, "ground_state": {"method": "r²SCAN", "program": "dft", "energy_above_hull_meV_per_atom": 39, "magnetic_order": "none"}, "notes_on_the_results": {"notes": ["The holes are so heavy that they may hop rather than move in bands, which the calculation assumes.", "The bands are r²SCAN's, corrected by a fit to HSE06's own levels at 38 k-points. Near the edges the fit misses a point that is left out of it by about 1 meV, on average.", "The bands have a gap of 5.04 eV, against a gap of 3.45 eV in r²SCAN with spin–orbit coupling.", "Within 0.3 eV of their top, the valence bands have maxima at Γ (one valley), at a point near k = (0.33, 0.33, 0.36) (2 valleys, 0.02 eV lower), at Γ (one valley, 0.03 eV lower), at a point near k = (0.17, 0.15, 0.28) (6 valleys, 0.12 eV lower) and further off at other points. Here k is in the reciprocal axes of the conventional cell. Valleys with a barrier of under 15 meV between them count as one. Where two bands cross, the interpolation can make the crossing look like a valley.", "The sums count the calculated bands' states within 1.2 eV of the band edges, with BoltzTraP2's limit on the Fermi function's argument (fd._FD_XMAX) set to 60. For the second set, our script finds the mean squared velocity at each energy in bins of 0.005 meV, on up to eight randomly shifted k-meshes.", "BoltzTraP2 interpolated the bands from 175 k-points that symmetry leaves distinct, and misses further points near the edges by about 2 meV. The crystal's lattice planes lie up to 10.3 Å apart, so each k-point near a band edge was put on a line of 16 across the zone, at right angles to those planes. As a check, the sums were repeated with lines of half as many, and with a Fourier series that is smoother from one line to the next, each time with other random shifts. That changes the given tables of Seebeck coefficients and conductivities by 5% or less, with a coefficient's size taken as at least 86 μV/K and at most 500. Any that it changes by over 5%, or doesn't give, is null, as is an axis's coefficient wherever its conductivity is. So is any mass or power factor that rests on one, or itself changes by over 10%, or whose best doping isn't settled.", "The highest power factor is sought among the dopings of 10¹⁷ to 10²¹ per cm³ that give the coefficient the carriers' own sign, and leave the Fermi level within 0.5 eV of the gap. At 300 K it is still rising at one of those limits."]}, "run_times": {"this_property": ["r²SCAN+SOC single point with band energies, 4 runs (18 atoms, 48 k-points): from 5 s (bands at 8 k-points) to 27 s (bands at 48 k-points) on 16 vCPUs, summing to 68 s.", "Gaussian-process model of a hybrid's correction to the bands, 3 runs: 1 to 2 s each on 4 vCPUs (AMD EPYC), summing to 5 s.", "HSE06+SOC single point with band energies, 4 runs (18 atoms, 32 k-points, light settings): from 2.0 min (bands at 6 k-points) to 3.5 min (bands at 9 k-points) on 32 vCPUs (Intel Xeon), summing to 12 min.", "r²SCAN+SOC single point with band energies, 2 runs (18 atoms, 48 k-points, bands at 65 k-points): 56 to 65 s each on 16 vCPUs (Intel Xeon).", "BoltzTraP2, band interpolation and Boltzmann transport, 3 runs (18 atoms, 12 bands): from 24 s (91 irreducible k-points) to 26 s (175 irreducible k-points) on 4 vCPUs (Intel Xeon), summing to 75 s.", "BoltzTraP2, band interpolation and search for valleys (18 atoms, 12 bands, 51 irreducible k-points): 2 s on 4 vCPUs (Intel Xeon).", "Together these used 7.1 vCPU-hours."]}}